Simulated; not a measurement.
{"formula": "Ta4VMn5", "space_group": "P4/mmm", "property": "surface energy and work function", "of": {"face": "(1 1 0)", "termination": "Ta4VMn5, with Ta4VMn5 at 2.15 Å beneath it as cut"}, "method": {"name": "r²SCAN on a slab", "program": "dft", "known_error": "In our r²SCAN tests on four faces of Fe and Ni, work functions were 0.25 to 1.0 eV too low, and Fe's mean surface energy matched measurement; other magnets' are untested."}, "notes": ["The slab was started in the crystal's magnetic order, and no other was tried at the face.", "The surface stress is rough: in our test on one face of a metal, it went from 0.8 to 1.9 N/m with the mesh and the thickness.", "The moments are sizes, for each element's outermost atoms, however deep those lie. Each is within a sphere whose radius is about 0.4 of its atom's shortest bond, so a change in that bond at the face changes the value by that alone.", "The slab is bare and stoichiometric. A learned potential (PET-OMat) chose its cut and starting positions, from which r²SCAN relaxed it. A reconstruction may have been missed, and no other thickness was tried.", "The values leave out spin–orbit coupling.", "The remaining notes are on the crystal's structure and ground state.", "r²SCAN can give a metal moments that are too large, or that the real one lacks, and can choose the wrong order."], "structure": {"cell": {"a": 3.043, "c": 15.236}, "sites": [["Ta", "2g", 0, 0, 0.2011], ["Ta", "2g", 0, 0, 0.4003], ["V", "1a", 0, 0, 0], ["Mn", "1d", 0.5, 0.5, 0.5], ["Mn", "2h", 0.5, 0.5, 0.0943], ["Mn", "2h", 0.5, 0.5, 0.2994]], "relaxed_in": "r²SCAN", "starting_structure": "a calculated one from the Alexandria database", "slab": {"atoms": 50, "thickness_A": 10.8, "surface_cell": {"a": 4.3, "b": 15.24, "gamma": 90.0}}}, "values": {"surface_energy_J_per_m2": 2.67, "work_function_eV": 4.71, "tensile_surface_stress_averaged_over_directions_N_per_m": 1.9, "outer_atoms_move_out_from_slab_middle_A": {"Ta": 0.04, "V": 0.01, "Mn": -0.06}, "moment_within_spheres_of_topmost_atoms_μB": {"Ta": 0.58, "V": 2.22, "Mn": {"least": 2.53, "greatest": 3.23}}, "their_moment_within_spheres_in_the_crystal_μB": {"Ta": {"least": 0, "greatest": 0.32}, "V": 1.89, "Mn": {"least": 0.01, "greatest": 2.5}}}, "ground_state": {"method": "r²SCAN", "program": "dft", "energy_above_hull_meV_per_atom": 43, "magnetic_order": "ferrimagnetic"}, "notes_on_the_results": {"notes": ["The cut breaks 24.4 Ta–Mn (2.62 to 2.70 Å), 15.3 Mn–Mn (3.04 Å), 12.2 Ta–Ta (3.04 Å), 6.1 V–Mn (2.59 Å) and 3.1 V–V (3.04 Å) bonds per nm², for the two new faces together."]}, "run_times": {"this_property": ["The learned potential PET-OMat, first guess at the structure, which DFT may not use (10 atoms): 8 s on 4 vCPUs (AMD EPYC).", "The learned potential PET-OMat, screening and relaxations of candidate slabs, 3 runs (at most 96 atoms): from 23 s (1 face) to 2.4 min (15 faces) on 16 vCPUs (AMD EPYC), summing to 3.2 min.", "r²SCAN relaxation in a fixed cell, 3 runs (spin-polarised, cell with vacuum): from 14 s (10 atoms, 144 k-points, 5 steps) to 2.5 min (40 atoms, 36 k-points, 6 steps) on 16 vCPUs (AMD EPYC), summing to 4.2 min.", "r²SCAN single point, 6 runs (spin-polarised): from 12 s (10 atoms, 324 k-points, cell with vacuum) to 2.7 min (50 atoms, 52 k-points, cell with vacuum) on 16 vCPUs, summing to 7.3 min.", "Together these used 3.9 vCPU-hours.", "These runs were for 3 cuts of its faces together."]}}